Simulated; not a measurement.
{"formula": "C", "crystal": "diamond", "space_group": "Fd-3m", "property": "how much a point defect lowers the lattice thermal conductivity", "of": {"defect": "Pd on C's site", "site": "8a (0.125, 0.125, 0.125)", "charge": 2, "unpaired_electrons": 0, "guest's_distance_from_that_site_in_r²SCAN_Å": 0.0, "masses_amu": {"Pd": 106.4, "C": 12.0}, "1e20_per_cm3_as_percent_of_the_atoms": 0.056}, "series": ["Defects on C's site in diamond, at a charge of +2, as scatterers of heat", "Pd on C's site in diamond, at each charge, as a scatterer of heat", "Pd on C's site in different crystals, at a charge of +2, as a scatterer of heat"], "method": {"programs": "VASP 6.6.1 for the forces, phono3py 4.13 for three-phonon scattering and the Boltzmann equation, FourPhonon 1.3 for four-phonon scattering, and our own scripts for the sum over the three lowest branches, isotope scattering (by Tamura's formula), relaxations, force constants and T-matrix", "steps": ["The defect's spin and starting structure were taken from a separate search of ours in VASP, among several structures. By that search's energies in r²SCAN, set against HSE06's band edges, this is its stable charge for Fermi levels from 0 to 1.19 eV above the valence-band top, in a gap of 5.3 eV.", "It was relaxed in r²SCAN in supercells of 64 and 216 sites, and from r²SCAN's structure in HSE06 and in PBEsol in 64, each at that method's own lattice constants, in a uniform background charge. Since one k-point can distort a defect in the small supercell, r²SCAN relaxed it there with 4 symmetric ones, and the force that one alone then leaves was taken out of the other two methods' relaxations. Its distances and stretching constants are given for the large supercell in r²SCAN, and for the small one in the other two.", "In each of those, force constants were calculated for the guest and its first neighbours, and for any far-moved or spin-bearing atoms and their neighbours, by moves of ±0.02 Å, with symmetry used for equivalent atoms. In r²SCAN's small supercell that was done for the nearest 17 atoms, out to about the second neighbours, and every method takes the outer ones' part from there. HSE06 and PBEsol take the change from the small supercell to the large one from r²SCAN. Further out, to about 7 Å, the change in the force constants comes from the defect's strain and the pure crystal's third-order constants.", "Each phonon's rate of scattering is the T-matrix's, which holds to all orders for one defect in an endless crystal (after Mingo and others, 2010). It's averaged over the defect's orientations, multiplied by the concentration, and added to the phonon's other rates. A rate that is given for a frequency is a weighted mean over the phonons within about 12% of it, each scaled to it as the fourth power (or within about 20% and as the square, for the pure crystal's). So near a sharp resonance it can be far from the rate at that very frequency. Mass and bonds interfere, so their separate parts don't add up to the whole. A resonance here is a frequency at which one scattering channel's phase shift rises through an odd multiple of π/2, where that channel scatters as strongly as it can. It may be sharp or very broad, and is counted only if the shift goes on by at least 0.1π before it falls back. The shifts are found with the crystal's spectrum smoothed over about 0.2% of its highest frequency, so a resonance that needs a sharper feature of that spectrum, such as a flat band's edge, isn't counted. In 200 tests on coarser grids of frequencies and wavevectors, 96% gave the same result within 3%. In the others the lowest resonance moved by up to 60%, or was found on only one grid.", "The pure crystal was relaxed in each method, at 0 K and with no thermal expansion. HSE06's was relaxed in r²SCAN with the hybrid's change in the forces and stress added, as found in a supercell of 64 atoms.", "Its harmonic force constants come from moving each atom by ±0.02 Å, in r²SCAN in a supercell of 216 atoms. HSE06's and PBEsol's are those, plus the method's own difference from r²SCAN in 64 atoms. Each supercell has one k-point, away from Γ, and a cutoff of 420 eV.", "Its third- and fourth-order constants were fitted to the forces in small, randomly shaken supercells, in r²SCAN and in PBEsol. HSE06 has no fit of its own. It takes r²SCAN's, with the third order multiplied by 1.06, the ratio of the two methods' cubic forces in one shaken supercell.", "The conductivity is the lattice's alone, with three-phonon, four-phonon and natural isotope scattering, and is a mean over directions unless one is named. Relaxation times were summed over a mesh of 29,791 wavevectors, except in the three lowest branches, which our own script summed over 6,000 distinct ones that crowd towards Γ. There the three- and four-phonon rates are interpolated, with the three-phonon ones near Γ calculated on meshes two and four times as fine. For longer waves than were calculated, both are taken to fall as the square of the frequency. What the full solution of the Boltzmann equation adds to the relaxation times' result was taken from a mesh of 9,261 wavevectors, and the tunnelling between branches was added."], "known_error": "This method missed our pass mark against measurements at 300 K. For 11 impurities that give few free carriers, r²SCAN's added thermal resistivity is typically off by a factor of 1.6, either way, where the mark was 1.5. The worst three are off by 2.5 to 3, and the conductivity itself typically by 22%. Of 21 pairs of their samples that differ clearly, 15 are in the right order. A twelfth impurity gave no result. It's much worse for dopants that give free carriers. For five in Si, 3C-SiC and GaN, the measured added resistivity is typically four times r²SCAN's, and can be far more, probably because the carriers' own scattering is left out. So these values aren't those of a crystal with that many free carriers. The change in the force constants is cut off beyond the nearest atoms, in every method alike. Against r²SCAN's own forces for a frozen sound wave, on ten dopants, that put the bonds' part of the scattering off by about 10% in the middle of the acoustic band, and by a typical factor of 1.5 (2.7 at worst) at the lowest frequencies tested, either way. Against published calculations of 12 defects, r²SCAN's added resistivity is within 40% for nine. For three shallow dopants it's about two to four times smaller than theirs, which we haven't explained."}, "results": {"r²SCAN": {"mean_conductivity_at_300_K_without_free_carriers_W_per_m_K": {"pure": 2250, "1e17 per cm³": 2230, "1e18 per cm³": 2100, "1e19 per cm³": 1500, "1e20 per cm³": 526, "1e21 per cm³": 124}, "defects_per_cm3_that_lower_it_by": {"a tenth": 1.6e+18, "half": 2.3e+19}, "with_1e20_defects_per_cm3": {"fall_at_300_K_percent": 77, "added_thermal_resistivity_at_300_K_m_K_per_kW": 1.5, "conductivity_at_300_K_with_part_of_the_scattering_W_per_m_K": {"the change of mass alone": 522, "the change of the bonds alone": 806}, "other_conductivities_W_per_m_K": {"at 200 K": {"pure": 4770, "with_defects": 668}, "at 400 K": {"pure": 1540, "with_defects": 487}, "at 600 K": {"pure": 964, "with_defects": 427}, "with boundaries that limit free paths to 20 nm, at 300 K": {"pure": 77.9, "with_defects": 63.5}, "with boundaries that limit free paths to 100 nm, at 300 K": {"pure": 314, "with_defects": 176}, "with boundaries that limit free paths to 1000 nm, at 300 K": {"pure": 1220, "with_defects": 346}}, "below_which_half_of_the_heat_is_carried_by_relaxation_times_at_300_K": {"frequency_THz": {"pure": 14}, "free_path_nm": {"pure": 500}}, "mean_scattering_rates_of_phonons_at_300_K_per_ns": {"4 THz": {"by_the_defects": 10, "by_their_mass_alone": 4.5, "by_their_bonds_alone": 0.23, "in_the_pure_crystal": 4.3}, "6 THz": {"by_the_defects": 1100, "by_their_mass_alone": 64, "by_their_bonds_alone": 1.3, "in_the_pure_crystal": 8.7}, "8 THz": {"by_the_defects": 64, "by_their_mass_alone": 860, "by_their_bonds_alone": 5.0, "in_the_pure_crystal": 13}, "12 THz": {"by_the_defects": 41, "by_their_mass_alone": 120, "by_their_bonds_alone": 120, "in_the_pure_crystal": 19}, "16 THz": {"by_the_defects": 88, "by_their_mass_alone": 62, "by_their_bonds_alone": 130, "in_the_pure_crystal": 21}, "24 THz": {"by_the_defects": 110, "by_their_mass_alone": 76, "by_their_bonds_alone": 100, "in_the_pure_crystal": 40}}}, "lowest_resonance": {"frequency_THz": 5.8}, "the_guest's_neighbours": [{"to": "4 C", "distance_Å": 1.85, "stretching_constant_eV_per_Å2": 25.1}], "C's_neighbours_in_the_pure_crystal": [{"to": "4 C", "distance_Å": 1.54, "stretching_constant_eV_per_Å2": 13.8}], "principal_stiffnesses_against_moving_that_atom_alone_eV_per_Å2": {"Pd": [39.6, 39.6, 39.6], "C in the pure crystal": [46.2, 46.2, 46.2]}}, "HSE06": {"mean_conductivity_at_300_K_without_free_carriers_W_per_m_K": {"pure": 2510, "1e17 per cm³": 2480, "1e18 per cm³": 2330, "1e19 per cm³": 1650, "1e20 per cm³": 571, "1e21 per cm³": 133}, "defects_per_cm3_that_lower_it_by": {"a tenth": 1.5e+18, "half": 2.2e+19}, "with_1e20_defects_per_cm3": {"fall_at_300_K_percent": 77, "added_thermal_resistivity_at_300_K_m_K_per_kW": 1.4, "conductivity_at_300_K_with_part_of_the_scattering_W_per_m_K": {"the change of mass alone": 558, "the change of the bonds alone": 890}, "other_conductivities_W_per_m_K": {"at 200 K": {"pure": 5440, "with_defects": 724}, "at 400 K": {"pure": 1700, "with_defects": 528}, "at 600 K": {"pure": 1060, "with_defects": 465}, "with boundaries that limit free paths to 20 nm, at 300 K": {"pure": 79.3, "with_defects": 64.9}, "with boundaries that limit free paths to 100 nm, at 300 K": {"pure": 323, "with_defects": 183}, "with boundaries that limit free paths to 1000 nm, at 300 K": {"pure": 1300, "with_defects": 366}}, "below_which_half_of_the_heat_is_carried_by_relaxation_times_at_300_K": {"frequency_THz": {"pure": 14}, "free_path_nm": {"pure": 580}}, "mean_scattering_rates_of_phonons_at_300_K_per_ns": {"4 THz": {"by_the_defects": 11, "by_their_mass_alone": 4.1, "by_their_bonds_alone": 0.24, "in_the_pure_crystal": 3.3}, "6 THz": {"by_the_defects": 940, "by_their_mass_alone": 56, "by_their_bonds_alone": 1.4, "in_the_pure_crystal": 6.9}, "8 THz": {"by_the_defects": 51, "by_their_mass_alone": 810, "by_their_bonds_alone": 5.6, "in_the_pure_crystal": 11}, "12 THz": {"by_the_defects": 38, "by_their_mass_alone": 130, "by_their_bonds_alone": 180, "in_the_pure_crystal": 17}, "16 THz": {"by_the_defects": 86, "by_their_mass_alone": 64, "by_their_bonds_alone": 120, "in_the_pure_crystal": 19}, "24 THz": {"by_the_defects": 110, "by_their_mass_alone": 75, "by_their_bonds_alone": 100, "in_the_pure_crystal": 38}}}, "lowest_resonance": {"frequency_THz": 5.6}, "the_guest's_neighbours": [{"to": "4 C", "distance_Å": 1.83, "stretching_constant_eV_per_Å2": 26.5}], "C's_neighbours_in_the_pure_crystal": [{"to": "4 C", "distance_Å": 1.53, "stretching_constant_eV_per_Å2": 15.6}], "principal_stiffnesses_against_moving_that_atom_alone_eV_per_Å2": {"Pd": [39.3, 39.3, 39.3], "C in the pure crystal": [48.9, 48.9, 48.9]}}, "PBEsol": {"mean_conductivity_at_300_K_without_free_carriers_W_per_m_K": {"pure": 2220, "1e17 per cm³": 2200, "1e18 per cm³": 2070, "1e19 per cm³": 1490, "1e20 per cm³": 526, "1e21 per cm³": 123}, "defects_per_cm3_that_lower_it_by": {"a tenth": 1.6e+18, "half": 2.3e+19}, "with_1e20_defects_per_cm3": {"fall_at_300_K_percent": 76, "added_thermal_resistivity_at_300_K_m_K_per_kW": 1.5, "conductivity_at_300_K_with_part_of_the_scattering_W_per_m_K": {"the change of mass alone": 522, "the change of the bonds alone": 808}, "other_conductivities_W_per_m_K": {"at 200 K": {"pure": 4770, "with_defects": 672}, "at 400 K": {"pure": 1510, "with_defects": 485}, "at 600 K": {"pure": 934, "with_defects": 421}, "with boundaries that limit free paths to 20 nm, at 300 K": {"pure": 79.5, "with_defects": 64.7}, "with boundaries that limit free paths to 100 nm, at 300 K": {"pure": 319, "with_defects": 179}, "with boundaries that limit free paths to 1000 nm, at 300 K": {"pure": 1210, "with_defects": 349}}, "below_which_half_of_the_heat_is_carried_by_relaxation_times_at_300_K": {"frequency_THz": {"pure": 14}, "free_path_nm": {"pure": 490}}, "mean_scattering_rates_of_phonons_at_300_K_per_ns": {"4 THz": {"by_the_defects": 13, "by_their_mass_alone": 4.8, "by_their_bonds_alone": 0.25, "in_the_pure_crystal": 4.1}, "6 THz": {"by_the_defects": 840, "by_their_mass_alone": 74, "by_their_bonds_alone": 1.4, "in_the_pure_crystal": 8.2}, "8 THz": {"by_the_defects": 52, "by_their_mass_alone": 850, "by_their_bonds_alone": 5.8, "in_the_pure_crystal": 13}, "12 THz": {"by_the_defects": 40, "by_their_mass_alone": 110, "by_their_bonds_alone": 170, "in_the_pure_crystal": 19}, "16 THz": {"by_the_defects": 100, "by_their_mass_alone": 61, "by_their_bonds_alone": 130, "in_the_pure_crystal": 22}, "24 THz": {"by_the_defects": 110, "by_their_mass_alone": 80, "by_their_bonds_alone": 94, "in_the_pure_crystal": 42}}}, "lowest_resonance": {"frequency_THz": 5.6}, "the_guest's_neighbours": [{"to": "4 C", "distance_Å": 1.84, "stretching_constant_eV_per_Å2": 25.5}], "C's_neighbours_in_the_pure_crystal": [{"to": "4 C", "distance_Å": 1.54, "stretching_constant_eV_per_Å2": 14.2}], "principal_stiffnesses_against_moving_that_atom_alone_eV_per_Å2": {"Pd": [38.2, 38.2, 38.2], "C in the pure crystal": [45.1, 45.1, 45.1]}}}, "agreement": "At 300 K, 1e20 of these defects per cm³ lower the mean conductivity by 77% in r²SCAN, 77% in HSE06 and 76% in PBEsol. So the methods agree closely on the added resistivity, whose largest value is 1.08 times the smallest. Beside that of the C that it replaces, the guest's mean stiffness is 14% lower in r²SCAN, 20% lower in HSE06 and 15% lower in PBEsol. In every method the change of mass alone scatters more than that of the bonds. The lowest resonance is at 5.8 THz in r²SCAN, 5.6 THz in HSE06 and 5.6 THz in PBEsol.", "structure": {"host": {"cell_in_Å": {"r²SCAN": {"a": 3.561}, "HSE06": {"a": 3.543}, "PBEsol": {"a": 3.555}}, "sites_in_r²SCAN": [["C", "8a", 0.125, 0.125, 0.125]], "origin_choice": 2, "starting_structure": "a measured one from the Crystallography Open Database"}, "the_guest's_place_in_r²SCAN_as_fractions_of_the_cell": [0.125, 0.125, 0.125], "nearby_atoms_in_r²SCAN_in_Å_from_the_guest_with_x_along_a_and_y_in_the_plane_of_a_and_b": [["Pd", 0.0, 0.0, 0.0], ["C", 1.07, -1.07, 1.07], ["C", 1.07, 1.07, -1.07], ["C", -1.07, 1.07, 1.07], ["C", -1.07, -1.07, -1.07], ["C", -0.01, 1.82, 1.82], ["C", -0.01, -1.82, -1.82], ["C", -1.82, -1.82, -0.01], ["C", -1.82, 0.01, 1.82], ["C", 1.82, 1.82, -0.01], ["C", 1.82, 0.01, -1.82], ["C", 0.01, 1.82, -1.82], ["C", -1.82, -0.01, -1.82], ["C", -1.82, 1.82, 0.01], ["C", 0.01, -1.82, 1.82], ["C", 1.82, -1.82, 0.01], ["C", 1.82, -0.01, 1.82]]}, "notes": {"on all the methods": ["These values are for this defect alone, spread at random, with no clusters or precipitates. The higher concentrations may be far more than the crystal can dissolve.", "A charged defect comes with free carriers or with other defects that balance its charge, and their own scattering is left out, as is any heat that carriers conduct. For a shallow dopant, the free carriers can scatter more than the dopant does.", "Spin–orbit coupling is left out.", "In r²SCAN, the added resistivity at 1e20 per cm³ changes by 1% without the finest mesh of wavevectors, by relaxation times, and by 2.1% if the second neighbours' own force constants come from the strain alone.", "In the small supercell, one k-point leaves a force of up to 0.37 eV/Å in r²SCAN on the structure that was relaxed with several. So the defect feels its periodic images strongly there, and the other methods' differences from r²SCAN are less sure.", "The pure crystal's own force constants and scattering rates were calculated once beforehand, in 65 core-hours, which the runs below leave out.", "VASP prints its BRMIX warning once in a charged cell's first, rough run, since that starts from neutral atoms' density. That one is harmless."], "on r²SCAN": ["Left free, it lost some of the symmetry of r²SCAN's structure in the small supercell, but gained only 2 meV by that. The single k-point lacks that symmetry too and is the likely cause, so it was relaxed again with the symmetry held, and that is the structure used."]}, "run_times": ["r²SCAN relaxation in VASP (64 atoms): 119 s on 32 vCPUs (AMD EPYC).", "r²SCAN relaxation in VASP, 3 runs (64 to 216 atoms): 27 to 574 s each on 16 vCPUs (AMD EPYC, Intel Xeon).", "r²SCAN force constants in VASP, 2 runs (64 to 216 atoms): 422 to 1,518 s each on 16 vCPUs (AMD EPYC, Intel Xeon).", "the change in the force constants, and the supercell's stability, 4 runs: 2 s each on 4 vCPUs (AMD EPYC).", "the change in the force constants, matched between the supercells, 3 runs: 1 to 2 s each on 4 vCPUs (Intel Xeon).", "the T-matrix, and the Boltzmann equation in phono3py, 3 runs: 303 to 511 s each on 16 vCPUs (AMD EPYC, Intel Xeon).", "the scattering's phase shifts, for any resonances, 3 runs: 78 to 98 s each on 16 vCPUs (Intel Xeon).", "HSE06 relaxation in VASP (64 atoms): 214 s on 16 vCPUs (AMD EPYC).", "HSE06 force constants in VASP (64 atoms): 930 s on 16 vCPUs (AMD EPYC).", "PBEsol relaxation in VASP (64 atoms): 31 s on 16 vCPUs (AMD EPYC).", "PBEsol force constants in VASP (64 atoms): 97 s on 16 vCPUs (Intel Xeon)."]}